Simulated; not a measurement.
{"formula": "BaGeMoO6", "space_group": "P312", "property": "spin–orbit splittings at the band edges", "method": {"name": "r²SCAN with spin–orbit coupling", "program": "dft", "known_error": "In our tests on 11 semiconductors with no atom heavier than tellurium, r²SCAN's split-off energies were typically 5% under the measured ones (in Carrier and Wei, arXiv:cond-mat/0403409), while its gaps are usually too narrow, and its spin splittings have had only one test against measurement (Sakano et al., arXiv:1205.3005)."}, "notes": ["The bands, and so the gap, were made self-consistent with spin–orbit coupling, with no atom moved.", "Coordinates of k are in the reciprocal axes of the conventional cell.", "The remaining notes are on the crystal's structure and ground state.", "The gap in r²SCAN is typically 20 to 30% too narrow, by our tests."], "structure": {"cell": {"a": 5.135, "c": 5.71}, "sites": [["Ba", "1a", 0, 0, 0], ["Ge", "1d", "1/3", "2/3", 0.5], ["Mo", "1f", "2/3", "1/3", 0.5], ["O", "6l", 0.003, 0.3997, 0.3106]], "relaxed_in": "r²SCAN", "starting_structure": "a calculated one from the Alexandria database"}, "values": {"r²SCAN_gap_without_the_coupling_eV": 2.05, "r²SCAN_gap_with_the_coupling_eV": 2.03, "valence_top_at": "near k = (0.09, −0.04, 0.01)", "conduction_bottom_at": "Γ", "valence_spin_splitting_meV": 34, "valence_spin_splitting_coefficient_α_eV_Å": 0.17, "conduction_spin_splitting_meV": 0, "conduction_spin_splitting_coefficient_α_eV_Å": "under 0.05"}, "ground_state": {"method": "r²SCAN", "program": "dft", "energy_above_hull_meV_per_atom": 130, "magnetic_order": "none"}, "notes_on_the_results": {"notes": ["Without the coupling, neither edge is a threefold level that lies clear of the other bands, so no split-off energy is given.", "Spins at the valence edge: the band's two branches lie 34 meV apart. The edge lies 0.115 Å⁻¹ from Γ, where time reversal makes them meet, and 8.2 meV higher than the band there. Near Γ they part by 2αk, with a linear coefficient α of 0.17 eV Å across [0 0 1] and next to nothing along it. The spins point towards the point or away from it, in a radial pattern. Their component along any one axis makes up at most 50% of their squared length, with each direction of k weighted by its splitting squared. Rashba's pattern makes up 0% of the spins' squared length, with the same weights.", "Spins at the conduction edge: the band's two branches lie within 1 meV of each other. Near Γ they have no splitting that is linear in k, or one with a coefficient under 0.05 eV Å. The fit gives about 0.014, which is too small to be resolved here."]}, "run_times": {"this_property": ["r²SCAN+SOC single point with band energies (9 atoms, 81 k-points, with a search for the band edges over many further k-points): 21 s on 16 vCPUs (Intel Xeon)."]}}